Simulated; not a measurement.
{"formula": "Mn9(PO4)8", "space_group": "P-1", "property": "effective masses", "method": {"name": "r²SCAN+U without spin–orbit coupling or phonons, as the bare bands' conductivity masses, averaged over each edge's carriers at 300 K", "program": "The DFT code and BoltzTraP2 26.3.1"}, "notes": ["A carrier's mass is the harmonic mean over directions.", "The distance to the next band is the least at one k-point, among the states within 0.1 eV of the edge.", "A density-of-states mass is that of one band with both spins which would hold as many carriers.", "The moments are held in their order, which a real crystal may have lost at 300 K. Another order, even of nearly the same energy, can halve or double a heavy mass.", "Values are capped at 50 mₑ. A heavier mass is only rough, and the interpolation's noise can make it far too light.", "These masses can depend strongly on the U, and with the same U two codes differed by a quarter in one of our tests. Real carriers in such a crystal may hop as small polarons, which are left out.", "Coordinates of k are in the reciprocal axes of the conventional cell.", "The remaining notes are on the crystal's structure and ground state.", "In our tests on oxides of divalent Mn or Ni, the gap in r²SCAN with a U was mostly too narrow, by up to 1.8 eV.", "r²SCAN+U can choose the wrong magnetic order, or give one to a crystal that really has none."], "caution": "Some of these results are doubtful; see the notes after them.", "structure": {"cell": {"a": 8.824, "b": 8.953, "c": 9.241, "alpha": 112.61, "beta": 99.83, "gamma": 102.33}, "sites": [["Mn", "1a", 0, 0, 0], ["Mn", "1e", 0.5, 0.5, 0], ["Mn", "1f", 0.5, 0, 0.5], ["Mn", "2i", 0.1682, 0.8011, 0.5371], ["Mn", "2i", 0.2185, 0.3755, 0.4391], ["Mn", "2i", 0.2797, 0.8185, 0.0455], ["P", "2i", 0.1008, 0.5537, 0.7042], ["P", "2i", 0.1536, 0.9623, 0.2761], ["P", "2i", 0.3477, 0.1191, 0.8924], ["P", "2i", 0.4494, 0.6165, 0.3475], ["O", "2i", 0.0651, 0.364, 0.5787], ["O", "2i", 0.0588, 0.4074, 0.2927], ["O", "2i", 0.0751, 0.8225, 0.0942], ["O", "2i", 0.1064, 0.1169, 0.2767], ["O", "2i", 0.108, 0.9149, 0.4045], ["O", "2i", 0.1932, 0.5895, 0.8751], ["O", "2i", 0.211, 0.651, 0.6358], ["O", "2i", 0.2306, 0.0143, 0.9505], ["O", "2i", 0.3257, 0.2956, 0.9324], ["O", "2i", 0.3258, 0.0196, 0.708], ["O", "2i", 0.3357, 0.9784, 0.2815], ["O", "2i", 0.3663, 0.3275, 0.5765], ["O", "2i", 0.3732, 0.4436, 0.3416], ["O", "2i", 0.3764, 0.753, 0.442], ["O", "2i", 0.4203, 0.6098, 0.1753], ["O", "2i", 0.4788, 0.8469, 1.0087]], "relaxed_in": "r²SCAN+U (U = 1.7 eV on Mn)", "starting_structure": "a calculated one from the Materials Project"}, "values": {"electron_mass_mₑ": 33, "electron_masses_by_direction_mₑ": {"at 16° from b": 21, "at 22° from the normal to the bc plane": 25, "normal to the ab plane": "over 50"}, "electron_density_of_states_mass_mₑ": 6.5, "effective_density_of_conduction_states_at_300_K_per_cm3": 4.2e+20, "conduction_bottom_at": "zone-boundary point k = (0.5, −0.5, 0.5)", "distance_to_the_next_conduction_band_of_its_spin_eV": 0.5, "distance_to_the_conduction_bottom_of_the_other_spin_eV": 0.64, "hole_mass_mₑ": 44, "hole_masses_by_direction_mₑ": {"along b": 16, "at 13° from a": "over 50", "at 3° from the normal to the ab plane": "over 50"}, "hole_density_of_states_mass_mₑ": 9.0, "effective_density_of_valence_states_at_300_K_per_cm3": 6.8e+20, "valence_top_at": "zone-boundary point k = (0.5, 0, 0)", "distance_to_the_next_valence_band_of_its_spin_eV": 1.07, "distance_to_the_valence_top_of_the_other_spin_eV": 0.5}, "ground_state": {"method": "r²SCAN+U", "program": "dft", "energy_above_hull_meV_per_atom": 62, "magnetic_order": "ferrimagnetic", "kind_of_order_is_decided_in_this_method": false}, "notes_on_the_results": {"notes": ["Electrons, whose edge lies at the zone-boundary point k = (0.5, −0.5, 0.5): 20.8 mₑ at 16° from b, 25.0 at 22° from the normal to the bc plane and 340 normal to the ab plane, with a harmonic mean of 32.9. Their density-of-states mass, that of one band with both spins which would hold as many carriers as all their valleys do, is 6.51 mₑ. At the edge's own wavevector, the next band of its spin lies 0.56 eV higher. Among the states within 0.1 eV of the edge, that vertical distance falls to about 0.50 eV. The other spin's edge lies about 0.64 eV higher.", "Holes, whose edge lies at the zone-boundary point k = (0.5, 0, 0): 16.4 mₑ along b, 150 at 13° from a and 1200 at 3° from the normal to the ab plane, with a harmonic mean of 43.7. Their density-of-states mass, that of one band with both spins which would hold as many carriers as all their valleys do, is 9.00 mₑ. At the edge's own wavevector, the next band of its spin lies 1.11 eV lower. Among the states within 0.1 eV of the edge, that vertical distance falls to about 1.07 eV. The other spin's edge lies about 0.50 eV lower.", "HSE06 puts the valence top at zone-boundary point k = (0.5, 0, −0.5), so the holes' masses may differ from these.", "The real crystal may be a metal, without these band edges.", "The remaining notes are on the crystal's structure and ground state.", "The magnetic order is undecided, since the lowest states are too close to rank with confidence."], "on_the_method": {"known_error": "We have no test on magnets or on bands as narrow as its electrons' and holes', whose masses depend strongly on the functional and the U, and whose real carriers often hop as small polarons."}}, "run_times": {"this_property": ["r²SCAN+U single point with band energies, 6 runs (49 atoms, 80 k-points, spin-polarised): from 96 s (bands at 50 k-points) to 5.7 min (bands at 160 k-points) on 16 vCPUs, summing to 19 min.", "BoltzTraP2, band interpolation and Boltzmann transport (49 atoms, 3 bands, 57 irreducible k-points): 2 s on 4 vCPUs (AMD EPYC).", "Together these used 5.1 vCPU-hours."]}}